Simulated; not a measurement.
{"series": "A molecule breaks one of a surface atom's bonds (the etchant: H₂O; the proton's relay: none; the surface: Si₀.₅Ge₀.₅(100)-(2×1), with one H on each dimer atom; the site: 5; the atom's end groups: (OH)₂; the atom's bonds to the solid: 2; the earlier steps: 1 × H₂O; the kind of bond: one to the solid)", "what_changes": "the bond", "about": "These values are gathered from the members' own records, and the series may have further members that aren't given here. A pair of members is compared in the methods that have both. The methods disagree on it if two put it in opposite orders, each by more than any stated margin, and it's otherwise too close to tell if one is within that margin. Signs are counted likewise. A percentage is null where the mean size is within the margin. Agreement between methods doesn't show that they're right.", "quantities": [{"quantity": "the barrier from the lowest earlier minimum on the surface to the saddle, in eV", "methods_and_checks": ["Plane-wave PAW DFT on slabs in VASP 6.6.1, with no zero-point terms. A learned potential proposed the structures, r²SCAN+rVV10 converged them, and any other method is a single point on those. Where 17 saddles from the same search were set against experiments, mostly for small molecules on silicon and metals, r²SCAN+rVV10's energy from the gas was off by 0.38 eV on average (70% of their mean size), and too low in 16. Against seven measured activation energies of eliminations from silanes, halodisilanes and germanes in the gas, r²SCAN+rVV10 with zero-point terms was off by 0.18 eV on average (8%), and missed our mark on the changes between like reactions (0.28 eV off, or about 100% of their mean size). On those molecules ωB97M-V (7%) and CCSD(T) (5%) met our marks. The highest step of one atom's removal didn't predict the measured activation energies of eight whole etches of Si and SiO₂, and missed our mark. Three of those, all by halogens or their atoms, had a stage for which no path to a stable product was found, and the other five were off by 0.8 eV on average (about 80%). These checks, and any counts of repeated searches, are from calculations in our DFT code, another code. The quickest 26 of 28 steps that were searched afresh in both codes had the same sort of outcome, though in one a search found only a part of the path. Their r²SCAN+rVV10 barriers and other energies differed by a mean 0.018 eV (under 2%), and by at most 0.05 eV but for two reaction energies (0.13 and 0.28 eV), whose searches probably found different products. The other 2 weren't compared. RPBE has no dispersion term, so can put a state that dispersion binds, as it does a large adsorbed molecule, far too high. The methods' agreement is therefore also counted without it. A value “on a cluster” is a hybrid's on the slab, corrected to the named method on a cluster that is cut from it, and so isn't independent of that hybrid's."], "members": [{"member": "to *Ge (a back bond)", "note": "Its own record lists a doubt.", "r²SCAN+rVV10": 1.65, "HSE06-D3(BJ)": 1.78, "rev-vdW-DF2": 1.66, "RPBE": 1.74, "ωB97M-V on a cluster": 1.81}, {"member": "to *Si (a back bond)", "note": "Its own record lists a doubt.", "r²SCAN+rVV10": 1.73, "CCSD(T) on a cluster": 1.92, "HSE06-D3(BJ)": 1.72, "rev-vdW-DF2": 1.63, "RPBE": 1.67, "ωB97M-V on a cluster": 1.77}], "agreement": {"margin": 0.03, "all methods but RPBE and ωB97M-V on a cluster and CCSD(T) on a cluster": {"on_each_member's_sign": {"agree": 2, "disagree": 0}, "on_each_pair's_order": {"agree": 0, "disagree": 1}}, "all methods": {"on_each_member's_sign": {"agree": 2, "disagree": 0}, "on_each_pair's_order": {"agree": 0, "disagree": 1}}, "HSE06-D3(BJ) against r²SCAN+rVV10": {"on_each_member's_sign": {"agree": 2, "disagree": 0}, "on_each_pair's_order": {"agree": 0, "disagree": 1}, "mean_difference": 0.06, "mean_absolute_difference_as_percent_of_the_mean_size": 4.1, "mean_absolute_difference_in_changes_between_members_as_percent_of_their_mean_size": 175.0}, "rev-vdW-DF2 against r²SCAN+rVV10": {"on_each_member's_sign": {"agree": 2, "disagree": 0}, "on_each_pair's_order": {"agree": 0, "disagree": 0, "too_close_to_tell": 1}, "mean_difference": -0.045, "mean_absolute_difference_as_percent_of_the_mean_size": 3.3, "mean_absolute_difference_in_changes_between_members_as_percent_of_their_mean_size": 137.5}, "RPBE against r²SCAN+rVV10": {"on_each_member's_sign": {"agree": 2, "disagree": 0}, "on_each_pair's_order": {"agree": 0, "disagree": 1}, "mean_difference": 0.015, "mean_absolute_difference_as_percent_of_the_mean_size": 4.4, "mean_absolute_difference_in_changes_between_members_as_percent_of_their_mean_size": 187.5}, "ωB97M-V on a cluster against r²SCAN+rVV10": {"on_each_member's_sign": {"agree": 2, "disagree": 0}, "on_each_pair's_order": {"agree": 0, "disagree": 1}, "mean_difference": 0.1, "mean_absolute_difference_as_percent_of_the_mean_size": 5.9, "mean_absolute_difference_in_changes_between_members_as_percent_of_their_mean_size": 150.0}}}, {"quantity": "the largest rise on the whole way from the reactants to the products, any desorption included, in eV", "methods_and_checks": ["Plane-wave PAW DFT on slabs in VASP 6.6.1, with no zero-point terms. A learned potential proposed the structures, r²SCAN+rVV10 converged them, and any other method is a single point on those. Where 17 saddles from the same search were set against experiments, mostly for small molecules on silicon and metals, r²SCAN+rVV10's energy from the gas was off by 0.38 eV on average (70% of their mean size), and too low in 16. Against seven measured activation energies of eliminations from silanes, halodisilanes and germanes in the gas, r²SCAN+rVV10 with zero-point terms was off by 0.18 eV on average (8%), and missed our mark on the changes between like reactions (0.28 eV off, or about 100% of their mean size). On those molecules ωB97M-V (7%) and CCSD(T) (5%) met our marks. The highest step of one atom's removal didn't predict the measured activation energies of eight whole etches of Si and SiO₂, and missed our mark. Three of those, all by halogens or their atoms, had a stage for which no path to a stable product was found, and the other five were off by 0.8 eV on average (about 80%). These checks, and any counts of repeated searches, are from calculations in our DFT code, another code. The quickest 26 of 28 steps that were searched afresh in both codes had the same sort of outcome, though in one a search found only a part of the path. Their r²SCAN+rVV10 barriers and other energies differed by a mean 0.018 eV (under 2%), and by at most 0.05 eV but for two reaction energies (0.13 and 0.28 eV), whose searches probably found different products. The other 2 weren't compared. RPBE has no dispersion term, so can put a state that dispersion binds, as it does a large adsorbed molecule, far too high. The methods' agreement is therefore also counted without it. A value “on a cluster” is a hybrid's on the slab, corrected to the named method on a cluster that is cut from it, and so isn't independent of that hybrid's."], "members": [{"member": "to *Ge (a back bond)", "note": "Its own record lists a doubt.", "r²SCAN+rVV10": 1.65, "HSE06-D3(BJ)": 1.78, "rev-vdW-DF2": 1.66, "RPBE": 1.74, "ωB97M-V on a cluster": 1.81}, {"member": "to *Si (a back bond)", "note": "Its own record lists a doubt.", "r²SCAN+rVV10": 1.73, "CCSD(T) on a cluster": 1.92, "HSE06-D3(BJ)": 1.72, "rev-vdW-DF2": 1.63, "RPBE": 1.67, "ωB97M-V on a cluster": 1.77}], "agreement": {"margin": 0.03, "all methods but RPBE and ωB97M-V on a cluster and CCSD(T) on a cluster": {"on_each_member's_sign": {"agree": 2, "disagree": 0}, "on_each_pair's_order": {"agree": 0, "disagree": 1}}, "all methods": {"on_each_member's_sign": {"agree": 2, "disagree": 0}, "on_each_pair's_order": {"agree": 0, "disagree": 1}}, "HSE06-D3(BJ) against r²SCAN+rVV10": {"on_each_member's_sign": {"agree": 2, "disagree": 0}, "on_each_pair's_order": {"agree": 0, "disagree": 1}, "mean_difference": 0.06, "mean_absolute_difference_as_percent_of_the_mean_size": 4.1, "mean_absolute_difference_in_changes_between_members_as_percent_of_their_mean_size": 175.0}, "rev-vdW-DF2 against r²SCAN+rVV10": {"on_each_member's_sign": {"agree": 2, "disagree": 0}, "on_each_pair's_order": {"agree": 0, "disagree": 0, "too_close_to_tell": 1}, "mean_difference": -0.045, "mean_absolute_difference_as_percent_of_the_mean_size": 3.3, "mean_absolute_difference_in_changes_between_members_as_percent_of_their_mean_size": 137.5}, "RPBE against r²SCAN+rVV10": {"on_each_member's_sign": {"agree": 2, "disagree": 0}, "on_each_pair's_order": {"agree": 0, "disagree": 1}, "mean_difference": 0.015, "mean_absolute_difference_as_percent_of_the_mean_size": 4.4, "mean_absolute_difference_in_changes_between_members_as_percent_of_their_mean_size": 187.5}, "ωB97M-V on a cluster against r²SCAN+rVV10": {"on_each_member's_sign": {"agree": 2, "disagree": 0}, "on_each_pair's_order": {"agree": 0, "disagree": 1}, "mean_difference": 0.1, "mean_absolute_difference_as_percent_of_the_mean_size": 5.9, "mean_absolute_difference_in_changes_between_members_as_percent_of_their_mean_size": 150.0}}}, {"quantity": "the saddle's energy from the gas, in eV", "methods_and_checks": ["Plane-wave PAW DFT on slabs in VASP 6.6.1, with no zero-point terms. A learned potential proposed the structures, r²SCAN+rVV10 converged them, and any other method is a single point on those. Where 17 saddles from the same search were set against experiments, mostly for small molecules on silicon and metals, r²SCAN+rVV10's energy from the gas was off by 0.38 eV on average (70% of their mean size), and too low in 16. Against seven measured activation energies of eliminations from silanes, halodisilanes and germanes in the gas, r²SCAN+rVV10 with zero-point terms was off by 0.18 eV on average (8%), and missed our mark on the changes between like reactions (0.28 eV off, or about 100% of their mean size). On those molecules ωB97M-V (7%) and CCSD(T) (5%) met our marks. The highest step of one atom's removal didn't predict the measured activation energies of eight whole etches of Si and SiO₂, and missed our mark. Three of those, all by halogens or their atoms, had a stage for which no path to a stable product was found, and the other five were off by 0.8 eV on average (about 80%). These checks, and any counts of repeated searches, are from calculations in our DFT code, another code. The quickest 26 of 28 steps that were searched afresh in both codes had the same sort of outcome, though in one a search found only a part of the path. Their r²SCAN+rVV10 barriers and other energies differed by a mean 0.018 eV (under 2%), and by at most 0.05 eV but for two reaction energies (0.13 and 0.28 eV), whose searches probably found different products. The other 2 weren't compared. RPBE has no dispersion term, so can put a state that dispersion binds, as it does a large adsorbed molecule, far too high. The methods' agreement is therefore also counted without it. A value “on a cluster” is a hybrid's on the slab, corrected to the named method on a cluster that is cut from it, and so isn't independent of that hybrid's."], "members": [{"member": "to *Ge (a back bond)", "note": "Its own record lists a doubt.", "r²SCAN+rVV10": 1.13, "HSE06-D3(BJ)": 1.31, "rev-vdW-DF2": 1.18, "RPBE": 1.55, "ωB97M-V on a cluster": 1.35}, {"member": "to *Si (a back bond)", "note": "Its own record lists a doubt.", "r²SCAN+rVV10": 1.21, "CCSD(T) on a cluster": 1.48, "HSE06-D3(BJ)": 1.26, "rev-vdW-DF2": 1.15, "RPBE": 1.48, "ωB97M-V on a cluster": 1.32}], "agreement": {"margin": 0.03, "all methods but RPBE and ωB97M-V on a cluster and CCSD(T) on a cluster": {"on_each_member's_sign": {"agree": 2, "disagree": 0}, "on_each_pair's_order": {"agree": 0, "disagree": 1}}, "all methods": {"on_each_member's_sign": {"agree": 2, "disagree": 0}, "on_each_pair's_order": {"agree": 0, "disagree": 1}}, "HSE06-D3(BJ) against r²SCAN+rVV10": {"on_each_member's_sign": {"agree": 2, "disagree": 0}, "on_each_pair's_order": {"agree": 0, "disagree": 1}, "mean_difference": 0.115, "mean_absolute_difference_as_percent_of_the_mean_size": 9.8, "mean_absolute_difference_in_changes_between_members_as_percent_of_their_mean_size": 162.5}, "rev-vdW-DF2 against r²SCAN+rVV10": {"on_each_member's_sign": {"agree": 2, "disagree": 0}, "on_each_pair's_order": {"agree": 0, "disagree": 0, "too_close_to_tell": 1}, "mean_difference": -0.005, "mean_absolute_difference_as_percent_of_the_mean_size": 4.7, "mean_absolute_difference_in_changes_between_members_as_percent_of_their_mean_size": 137.5}, "RPBE against r²SCAN+rVV10": {"on_each_member's_sign": {"agree": 2, "disagree": 0}, "on_each_pair's_order": {"agree": 0, "disagree": 1}, "mean_difference": 0.345, "mean_absolute_difference_as_percent_of_the_mean_size": 29.5, "mean_absolute_difference_in_changes_between_members_as_percent_of_their_mean_size": 187.5}, "ωB97M-V on a cluster against r²SCAN+rVV10": {"on_each_member's_sign": {"agree": 2, "disagree": 0}, "on_each_pair's_order": {"agree": 0, "disagree": 0, "too_close_to_tell": 1}, "mean_difference": 0.165, "mean_absolute_difference_as_percent_of_the_mean_size": 14.1, "mean_absolute_difference_in_changes_between_members_as_percent_of_their_mean_size": 137.5}}}, {"quantity": "the adsorption energy, in eV", "methods_and_checks": ["Plane-wave PAW DFT on slabs in VASP 6.6.1, with no zero-point terms. A learned potential proposed the structures, r²SCAN+rVV10 converged them, and any other method is a single point on those. Where 17 saddles from the same search were set against experiments, mostly for small molecules on silicon and metals, r²SCAN+rVV10's energy from the gas was off by 0.38 eV on average (70% of their mean size), and too low in 16. Against seven measured activation energies of eliminations from silanes, halodisilanes and germanes in the gas, r²SCAN+rVV10 with zero-point terms was off by 0.18 eV on average (8%), and missed our mark on the changes between like reactions (0.28 eV off, or about 100% of their mean size). On those molecules ωB97M-V (7%) and CCSD(T) (5%) met our marks. The highest step of one atom's removal didn't predict the measured activation energies of eight whole etches of Si and SiO₂, and missed our mark. Three of those, all by halogens or their atoms, had a stage for which no path to a stable product was found, and the other five were off by 0.8 eV on average (about 80%). These checks, and any counts of repeated searches, are from calculations in our DFT code, another code. The quickest 26 of 28 steps that were searched afresh in both codes had the same sort of outcome, though in one a search found only a part of the path. Their r²SCAN+rVV10 barriers and other energies differed by a mean 0.018 eV (under 2%), and by at most 0.05 eV but for two reaction energies (0.13 and 0.28 eV), whose searches probably found different products. The other 2 weren't compared. RPBE has no dispersion term, so can put a state that dispersion binds, as it does a large adsorbed molecule, far too high. The methods' agreement is therefore also counted without it. A value “on a cluster” is a hybrid's on the slab, corrected to the named method on a cluster that is cut from it, and so isn't independent of that hybrid's."], "members": [{"member": "to *Ge (a back bond)", "note": "Its own record lists a doubt.", "r²SCAN+rVV10": -0.52, "HSE06-D3(BJ)": -0.47, "rev-vdW-DF2": -0.48, "RPBE": -0.19, "ωB97M-V on a cluster": -0.46}, {"member": "to *Si (a back bond)", "note": "Its own record lists a doubt.", "r²SCAN+rVV10": -0.52, "CCSD(T) on a cluster": -0.44, "HSE06-D3(BJ)": -0.47, "rev-vdW-DF2": -0.48, "RPBE": -0.19, "ωB97M-V on a cluster": -0.45}], "agreement": {"margin": 0.03, "all methods but RPBE and ωB97M-V on a cluster and CCSD(T) on a cluster": {"on_each_member's_sign": {"agree": 2, "disagree": 0}, "on_each_pair's_order": {"agree": 0, "disagree": 0, "too_close_to_tell": 1}}, "all methods": {"on_each_member's_sign": {"agree": 2, "disagree": 0}, "on_each_pair's_order": {"agree": 0, "disagree": 0, "too_close_to_tell": 1}}, "HSE06-D3(BJ) against r²SCAN+rVV10": {"on_each_member's_sign": {"agree": 2, "disagree": 0}, "on_each_pair's_order": {"agree": 0, "disagree": 0, "too_close_to_tell": 1}, "mean_difference": 0.05, "mean_absolute_difference_as_percent_of_the_mean_size": 9.6, "mean_absolute_difference_in_changes_between_members_as_percent_of_their_mean_size": null}, "rev-vdW-DF2 against r²SCAN+rVV10": {"on_each_member's_sign": {"agree": 2, "disagree": 0}, "on_each_pair's_order": {"agree": 0, "disagree": 0, "too_close_to_tell": 1}, "mean_difference": 0.04, "mean_absolute_difference_as_percent_of_the_mean_size": 7.7, "mean_absolute_difference_in_changes_between_members_as_percent_of_their_mean_size": null}, "RPBE against r²SCAN+rVV10": {"on_each_member's_sign": {"agree": 2, "disagree": 0}, "on_each_pair's_order": {"agree": 0, "disagree": 0, "too_close_to_tell": 1}, "mean_difference": 0.33, "mean_absolute_difference_as_percent_of_the_mean_size": 63.5, "mean_absolute_difference_in_changes_between_members_as_percent_of_their_mean_size": null}, "ωB97M-V on a cluster against r²SCAN+rVV10": {"on_each_member's_sign": {"agree": 2, "disagree": 0}, "on_each_pair's_order": {"agree": 0, "disagree": 0, "too_close_to_tell": 1}, "mean_difference": 0.065, "mean_absolute_difference_as_percent_of_the_mean_size": 12.5, "mean_absolute_difference_in_changes_between_members_as_percent_of_their_mean_size": null}}}, {"quantity": "the reaction energy, in eV", "methods_and_checks": ["Plane-wave PAW DFT on slabs in VASP 6.6.1, with no zero-point terms. A learned potential proposed the structures, r²SCAN+rVV10 converged them, and any other method is a single point on those. Where 17 saddles from the same search were set against experiments, mostly for small molecules on silicon and metals, r²SCAN+rVV10's energy from the gas was off by 0.38 eV on average (70% of their mean size), and too low in 16. Against seven measured activation energies of eliminations from silanes, halodisilanes and germanes in the gas, r²SCAN+rVV10 with zero-point terms was off by 0.18 eV on average (8%), and missed our mark on the changes between like reactions (0.28 eV off, or about 100% of their mean size). On those molecules ωB97M-V (7%) and CCSD(T) (5%) met our marks. The highest step of one atom's removal didn't predict the measured activation energies of eight whole etches of Si and SiO₂, and missed our mark. Three of those, all by halogens or their atoms, had a stage for which no path to a stable product was found, and the other five were off by 0.8 eV on average (about 80%). These checks, and any counts of repeated searches, are from calculations in our DFT code, another code. The quickest 26 of 28 steps that were searched afresh in both codes had the same sort of outcome, though in one a search found only a part of the path. Their r²SCAN+rVV10 barriers and other energies differed by a mean 0.018 eV (under 2%), and by at most 0.05 eV but for two reaction energies (0.13 and 0.28 eV), whose searches probably found different products. The other 2 weren't compared. RPBE has no dispersion term, so can put a state that dispersion binds, as it does a large adsorbed molecule, far too high. The methods' agreement is therefore also counted without it. A value “on a cluster” is a hybrid's on the slab, corrected to the named method on a cluster that is cut from it, and so isn't independent of that hybrid's."], "members": [{"member": "to *Ge (a back bond)", "note": "Its own record lists a doubt.", "r²SCAN+rVV10": 0.23, "HSE06-D3(BJ)": 0.38, "rev-vdW-DF2": 0.35, "RPBE": 0.78, "ωB97M-V on a cluster": 0.24}, {"member": "to *Si (a back bond)", "note": "Its own record lists a doubt.", "r²SCAN+rVV10": -0.02, "CCSD(T) on a cluster": 0.03, "HSE06-D3(BJ)": 0.14, "rev-vdW-DF2": 0.05, "RPBE": 0.44, "ωB97M-V on a cluster": -0.03}], "agreement": {"margin": 0.03, "all methods but RPBE and ωB97M-V on a cluster and CCSD(T) on a cluster": {"on_each_member's_sign": {"agree": 1, "disagree": 0, "too_close_to_tell": 1}, "on_each_pair's_order": {"agree": 1, "disagree": 0}}, "all methods": {"on_each_member's_sign": {"agree": 1, "disagree": 0, "too_close_to_tell": 1}, "on_each_pair's_order": {"agree": 1, "disagree": 0}}, "HSE06-D3(BJ) against r²SCAN+rVV10": {"on_each_member's_sign": {"agree": 1, "disagree": 0, "too_close_to_tell": 1}, "on_each_pair's_order": {"agree": 1, "disagree": 0}, "mean_difference": 0.155, "mean_absolute_difference_as_percent_of_the_mean_size": 124.0, "mean_absolute_difference_in_changes_between_members_as_percent_of_their_mean_size": 4.0}, "rev-vdW-DF2 against r²SCAN+rVV10": {"on_each_member's_sign": {"agree": 1, "disagree": 0, "too_close_to_tell": 1}, "on_each_pair's_order": {"agree": 1, "disagree": 0}, "mean_difference": 0.095, "mean_absolute_difference_as_percent_of_the_mean_size": 76.0, "mean_absolute_difference_in_changes_between_members_as_percent_of_their_mean_size": 20.0}, "RPBE against r²SCAN+rVV10": {"on_each_member's_sign": {"agree": 1, "disagree": 0, "too_close_to_tell": 1}, "on_each_pair's_order": {"agree": 1, "disagree": 0}, "mean_difference": 0.505, "mean_absolute_difference_as_percent_of_the_mean_size": 404.0, "mean_absolute_difference_in_changes_between_members_as_percent_of_their_mean_size": 36.0}, "ωB97M-V on a cluster against r²SCAN+rVV10": {"on_each_member's_sign": {"agree": 1, "disagree": 0, "too_close_to_tell": 1}, "on_each_pair's_order": {"agree": 1, "disagree": 0}, "mean_difference": 0.0, "mean_absolute_difference_as_percent_of_the_mean_size": 8.0, "mean_absolute_difference_in_changes_between_members_as_percent_of_their_mean_size": 8.0}}}]}